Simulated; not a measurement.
{"series": "Crystals of Zn with 1 ligand bound by 2 N, 2 ligands bound by 2 O", "what_changes": "the ligands, or the crystal's form", "about": "These values are gathered from the members' own records, and the series may have further members that aren't given here. A pair of members is compared in the methods that have both. The methods disagree on it if two put it in opposite orders, each by more than any stated margin, and it's otherwise too close to tell if one is within that margin. Signs are counted likewise. A percentage is null where the mean size is within the margin. Agreement between methods doesn't show that they're right.", "quantities": [{"quantity": "the static energy of sublimation, in kJ/mol", "methods_and_checks": ["Plane-wave PAW DFT in VASP 6.6.1, at 520 eV, without spin–orbit coupling. rev-vdW-DF2 relaxed the crystal, with its cell and in its starting symmetry unless a mode at Γ proved clearly unstable, and the free molecule. r²SCAN-D4, r²SCAN+rVV10 and, in all but the dearest crystals, PBE0-D4 are single points on those structures. The compound is taken to stay this crystal and to evaporate whole: melting, other crystal forms, the loss of a ligand and decomposition weren't calculated, so a value doesn't show that it can be sublimed. In a check against measurements, rev-vdW-DF2 met our marks for enthalpies and temperatures, but missed our mark for changes between like compounds. They're mostly halides, carbonyls, cyclopentadienyls and β-diketonates, with no amide or alkoxide. Some vibrations, single points and gases' shapes were redone after its first scores. On 69 measured crystals the enthalpy's mean error was 13% in rev-vdW-DF2, 13% in r²SCAN-D4, 19% in r²SCAN+rVV10 and 11% in PBE0-D4, with biases of +8%, +3%, +17% and +3%. Part of that is the measurements', as two of one compound differ by 13% on average, in the 39 that have several. In rev-vdW-DF2 the change between 92 like pairs was off by 14 kJ/mol (81% of its mean size), with the right sign in 40 of the 53 changes of 10 kJ/mol or more. On 29, the kelvins at which a measured pressure is reached were off by 8%, 12%, 8% and 12%, in that order of methods, and the pressures by a mean 1.0, 1.6, 1.0 and 1.7 powers of ten. For the 16 metal-organics, hypothetical packings included, log10 of the calculated pressure over the measured one averaged +1.2, +1.9, +0.1 and +2.4, and 9 M(acac)3's entropies of sublimation were 12 to 20% too high, which r²SCAN+rVV10's high enthalpies offset. Hypothetical packings were off by 24% in 25 enthalpies and 15% in 6 temperatures, in rev-vdW-DF2. The worst temperature, ZrBr4's, was off by -44%."], "members": [{"member": "Zn(bipy)(acac)2 (bipy is c1ccnc(c1)-c1ccccn1; acac is CC(=O)C=C(C)[O-]) in P2_12_12_1, COD 2016495", "rev-vdW-DF2": 183.0, "r²SCAN-D4": 176.0, "r²SCAN+rVV10": 192.5, "PBE0-D4": 172.4}, {"member": "Zn(phen)(acac)2 (phen is c1cnc2c(c1)ccc1cccnc12; acac is CC(=O)C=C(C)[O-]) in Pbcn, COD 2016494", "rev-vdW-DF2": 193.8, "r²SCAN-D4": 186.6, "r²SCAN+rVV10": 204.4, "PBE0-D4": 182.7}, {"member": "Zn(tmeda)(C8H4F3O2S)2 (tmeda is CN(C)CCN(C)C; C8H4F3O2S is O=C(C=C([O-])C(F)(F)F)c1cccs1) in P2_1/c, COD 4310234", "note": "Free Zn(tmeda)(C8H4F3O2S)2 has 1 mode under 15 cm⁻¹ in size. Unless it's only a group's turning, such a mode swings too far in the harmonic model, and each may overstate the pressure two to four times.", "rev-vdW-DF2": 156.8, "r²SCAN-D4": 147.9, "r²SCAN+rVV10": 169.0, "PBE0-D4": 143.2}], "agreement": {"margin": 2.0, "all methods": {"on_each_member's_sign": {"agree": 3, "disagree": 0}, "on_each_pair's_order": {"agree": 3, "disagree": 0}}, "r²SCAN-D4 against rev-vdW-DF2": {"on_each_member's_sign": {"agree": 3, "disagree": 0}, "on_each_pair's_order": {"agree": 3, "disagree": 0}, "mean_difference": -7.7, "mean_absolute_difference_as_percent_of_the_mean_size": 4.3, "mean_absolute_difference_in_changes_between_members_as_percent_of_their_mean_size": 5.1}, "r²SCAN+rVV10 against rev-vdW-DF2": {"on_each_member's_sign": {"agree": 3, "disagree": 0}, "on_each_pair's_order": {"agree": 3, "disagree": 0}, "mean_difference": 10.8, "mean_absolute_difference_as_percent_of_the_mean_size": 6.1, "mean_absolute_difference_in_changes_between_members_as_percent_of_their_mean_size": 7.3}, "PBE0-D4 against rev-vdW-DF2": {"on_each_member's_sign": {"agree": 3, "disagree": 0}, "on_each_pair's_order": {"agree": 3, "disagree": 0}, "mean_difference": -11.8, "mean_absolute_difference_as_percent_of_the_mean_size": 6.6, "mean_absolute_difference_in_changes_between_members_as_percent_of_their_mean_size": 8.1}}}]}